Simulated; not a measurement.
{"formula": "K2Cu2ThSe4", "space_group": "C2/m", "property": "band gap", "method": {"name": "HSE06, without phonons or spin–orbit coupling, but for the values that name the coupling", "program": "dft", "known_error": "In our tests on 80 compounds of Cu or Ag, HSE06 missed the measured gap by 0.35 eV on average, and was usually too narrow."}, "notes": ["The change that spin–orbit coupling makes to the gap is from HSE06 made self-consistent with it."], "values": {"band_gap_eV": 1.55, "gap_type": "direct", "valence_top_at": "Γ", "conduction_bottom_at": "Γ", "least_direct_gap_eV": 1.55, "band_gap_with_spin_orbit_eV": 1.54, "least_direct_gap_with_spin_orbit_eV": 1.54}, "structure": {"cell": {"a": 14.96, "b": 4.127, "c": 7.835, "beta": 109.89}, "sites": [["K", "4i", 0.1371, 0, 0.564], ["Cu", "4i", 0.3181, 0, 0.0091], ["Th", "2a", 0, 0, 0], ["Se", "4i", 0.2041, 0, 0.1825], ["Se", "4i", 0.4775, 0, 0.2447]], "relaxed_in": "r²SCAN+rVV10", "starting_structure": "a calculated one, made by putting other elements into a structure from the Materials Project or the Crystallography Open Database and relaxing it with the learned potential PET-OMat"}, "ground_state": {"method": "r²SCAN+rVV10", "program": "dft", "energy_above_hull_meV_per_atom": 1, "band_gap_eV": 1.0, "band_gap_with_spin_orbit_eV": 0.99, "magnetic_order": "none"}, "run_times": {"this_property": ["HSE06 single point with band energies (9 atoms, 80 k-points, bands at 2 k-points): 24 s on 16 vCPUs (AMD EPYC).", "HSE06 single point (9 atoms, 16 k-points): 6 s on 16 vCPUs (AMD EPYC).", "HSE06+SOC single point (9 atoms, 16 k-points): 33 s on 16 vCPUs (AMD EPYC).", "Together these used 17 vCPU-minutes."]}}